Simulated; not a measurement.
{"formula": "CuAuF4", "space_group": "I4/mcm", "property": "plasma frequency and Fermi velocity", "method": {"name": "r²SCAN", "program": "The DFT code and BoltzTraP2 26.3.1", "known_error": "In our tests on 28 metals, its plasma frequencies missed the measured ones by 13% in the median and were mostly too high, most of all in the magnets Fe and FeSn, at 1.7 and 2.6 times the measured."}, "notes": ["BoltzTraP2 interpolated the bands from 330 irreducible k-points. The sums over the Fermi surface are at 300 K, without spin–orbit coupling. The plasma frequency is Drude's, unscreened. All electrons are taken to have one mean free path λ, which isn't calculated. Correlations that make electrons heavier are left out.", "These are the figures of the magnetic order that is given, and can change much with that order.", "The remaining notes are on the crystal's structure and ground state.", "Without a U, r²SCAN can turn an insulating oxide or halide with moments into a metal.", "r²SCAN can give a metal moments that are too large, or that the real one lacks, and can choose the wrong order."], "caution": "Some of these results are doubtful; see the notes after them.", "structure": {"cell": {"a": 5.292, "c": 10.538}, "sites": [["Cu", "4a", 0, 0, 0.25], ["Au", "4d", 0, 0.5, 0], ["F", "16l", 0.1834, 0.6834, 0.1409]], "relaxed_in": "r²SCAN", "starting_structure": "a calculated one from the Open Quantum Materials Database"}, "values": {"plasma_frequency_eV": 0.85, "rms_fermi_velocity_1e5_m_per_s": 1.1, "resistivity_times_mean_free_path_1e-16_ohm_m2": 92.3, "lowest_plasma_frequency_eV": 0.62, "highest_plasma_frequency_eV": 1.19, "resistivity_times_mean_free_path_along_best_axis_1e-16_ohm_m2": 48.1, "resistivity_times_mean_free_path_along_worst_axis_1e-16_ohm_m2": 171, "spin_polarisation_of_current_percent": 100}, "ground_state": {"method": "r²SCAN", "program": "dft", "energy_above_hull_meV_per_atom": 194, "magnetic_order": "ferrimagnetic"}, "notes_on_the_results": {"notes": ["The plasma frequency is 0.62 eV in the ab plane and 1.19 along c, with a root mean square of 0.85.", "The resistivity times λ is 171 × 10⁻¹⁶ Ω m² in the ab plane and 48.1 along c, with a harmonic mean of 92.3.", "The mean plasma frequency is 0.00 eV for the spin of the positive moments and 0.85 eV for the spin of the negative moments, which add in squares. In these sums the two spins have 0.00 and 0.28 states per eV and atom. With one relaxation time, the current's spin polarisation is 100%, in favour of the spin of the negative moments.", "In this method it has few carriers, whose number rests on a slight overlap of the bands, so these figures are only rough.", "The remaining notes are on the crystal's structure and ground state.", "Spin–orbit coupling takes the ground state's density of states at the Fermi level from 0.27 to 0.43 per eV per atom."]}, "run_times": {"this_property": ["r²SCAN single point with band energies, 5 runs (12 atoms, 600 k-points, spin-polarised): from 12 s (bands at 66 k-points) to 32 s (bands at 320 k-points) on 16 vCPUs, summing to 1.9 min.", "BoltzTraP2, band interpolation and Boltzmann transport, 3 runs (12 atoms, 11 bands): from 5 s (66 irreducible k-points) to 6 s (330 irreducible k-points) on 4 vCPUs (Intel Xeon), summing to 16 s.", "Together these used 31 vCPU-minutes."]}}